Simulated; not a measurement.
{"formula": "C7H5FeNO5", "space_group": "P2_1/c", "property": "relaxed structure and formation energy", "method": {"name": "r²SCAN+rVV10", "program": "dft", "known_error": "On molecular and organic crystals with hydrogen in our tests, none with a Hubbard U, it put 14 formation energies 0.1 eV per atom below their measured enthalpies, and made volumes 5% too small, on average. Its competing phases and elements may have used any of our builds. Put on one zero, their energies agreed within 0.13 meV per atom in nine of ten, but about one magnetic run in fifty ended in another state."}, "notes": ["The hull is built from a list of measured and predicted phases of these elements, in the same method. Most of those were relaxed by a learned potential and then loosely by DFT, which in a few left the potential's cell as it was.", "In our tests the cohesive energies of 22 transition metals missed by 0.4 eV per atom on average, and a compound carries its elements' errors in proportion.", "The formation energy leaves out zero-point energy, which matters with so much hydrogen.", "An organic compound can lie far above the hull and still keep, since its bonds change only over high barriers.", "The groups are judged by their atoms' distances, and leave out bonds to metals.", "A label such as H1 counts that element's sites, in the structure's order.", "The formation energy is relative to N₂ molecules, H₂ molecules, ferromagnetic bcc Fe, graphite and O₂ molecules.", "Our list of phases has no other structure of this formula, so none was compared.", "Without a U, the gap in r²SCAN+rVV10 of a compound with moments on an open d shell can be several times too narrow.", "r²SCAN+rVV10 can choose the wrong magnetic order, or give one to a crystal that really has none."], "caution": "Some of these results are doubtful; see the notes after them.", "values": {"formation_energy_eV_per_atom": -0.612, "energy_above_hull_meV_per_atom": 179, "cohesive_energy_eV_per_atom": 5.33, "band_gap_eV": 0.32, "gap_is_direct": false, "least_direct_gap_eV": 0.34, "density_g_per_cm3": 2.19, "volume_Å3_per_atom": 9.53, "magnetic_order": "ferromagnetic", "kind_of_order_is_decided_in_this_method": true, "net_moment_μB_per_formula_unit": 4.0, "covalent_groups_of_non_metals_per_formula_unit": {"C7H3NO4": 1, "H2O": 1}, "dimensions_of_bonding": 3, "is_polar": false, "nearest_neighbours_Å": {"H–O": 0.97, "H–C": 1.08, "C–O": 1.26, "N–C": 1.33, "C–C": 1.38, "Fe–O": 2.0}, "neighbours": {"N": "2 C at 1.33 and 1.35 Å (118° apart) and 1 Fe at 2.10 Å", "H1, H2 and H3": "1 C at 1.08 Å", "H4": "1 O at 0.98 Å, facing 1 O at 1.97 Å (O–H···O 160°)", "H5": "1 O at 0.97 Å, facing 1 O at 2.39 Å (O–H···O 154°)", "Fe": "5 O at 2.00 to 2.12 Å and 1 N at 2.10 Å [FeO₅N octahedron, angles 77 to 102°]", "C1 and C5": "1 H at 1.08 Å and 2 C at 1.38 to 1.40 Å (C–C–C 118 to 119°)", "C2": "1 H at 1.08 Å, 1 N at 1.33 Å and 1 C at 1.39 Å (N–C–C 123°)", "C3": "1 N at 1.35 Å and 2 C at 1.39 and 1.48 Å", "C4": "3 C (1 at 1.39, 1 at 1.40 and 1 at 1.49 Å)", "C6 and C7": "2 O at 1.26 to 1.28 Å (124 to 125° apart) and 1 C at 1.48 to 1.49 Å", "O1, O2, O3 and O5": "1 C at 1.26 to 1.28 Å and 1 Fe at 2.00 to 2.12 Å (C–O–Fe 114 to 139°)", "O4": "2 H at 0.97 and 0.98 Å (104° apart) and 1 Fe at 2.11 Å"}, "lowest_mixture_of_other_formulas": [{"formula": "NH4HCO3", "space_group": "Pccn", "share_of_atoms": 0.526, "formation_energy_eV_per_atom": -0.965, "structure_is_from": "the Materials Project"}, {"formula": "C", "share_of_atoms": 0.303}, {"formula": "Fe2O3", "space_group": "R-3c", "share_of_atoms": 0.132, "formation_energy_eV_per_atom": -1.735, "structure_is_from": "the Materials Project"}, {"formula": "CO2", "space_group": "Pa-3", "share_of_atoms": 0.04, "formation_energy_eV_per_atom": -1.384, "structure_is_from": "the Materials Project"}], "energy_above_that_mixture_meV_per_atom": 179}, "structure": {"cell": {"a": 8.42, "b": 10.546, "c": 8.175, "beta": 94.33}, "sites": [["N", "4e", 0.1429, 0.0659, 0.2974], ["H", "4e", 0.0119, 0.738, 0.9075], ["H", "4e", 0.0195, 0.5356, 0.6141], ["H", "4e", 0.2655, 0.6868, 0.0806], ["H", "4e", 0.4494, 0.6399, 0.8538], ["H", "4e", 0.4831, 0.663, 0.6742], ["Fe", "4e", 0.3662, 0.0778, 0.1996], ["C", "4e", 0.0116, 0.6816, 0.018], ["C", "4e", 0.0082, 0.0289, 0.2154], ["C", "4e", 0.1333, 0.1409, 0.4301], ["C", "4e", 0.1408, 0.5732, 0.2484], ["C", "4e", 0.1507, 0.6515, 0.1112], ["C", "4e", 0.2818, 0.5445, 0.3631], ["C", "4e", 0.2891, 0.1782, 0.5129], ["O", "4e", 0.2642, 0.0374, 0.9729], ["O", "4e", 0.2918, 0.2339, 0.6488], ["O", "4e", 0.4073, 0.6074, 0.3477], ["O", "4e", 0.4127, 0.6169, 0.7416], ["O", "4e", 0.4133, 0.1486, 0.4408]], "relaxed_in": "r²SCAN+rVV10", "before_relaxation": {"source": "a measured one from the Crystallography Open Database", "space_group": "P2_1/c", "cell": {"a": 8.791, "b": 10.577, "c": 8.663, "beta": 95.63}, "sites": [["N", "4e", 0.1391, 0.0688, 0.2881], ["H", "4e", 0.0027, 0.7237, 0.9359], ["H", "4e", 0.0074, 0.5205, 0.626], ["H", "4e", 0.232, 0.6761, 0.0831], ["H", "4e", 0.3358, 0.6615, 0.8176], ["H", "4e", 0.4862, 0.6608, 0.7564], ["Fe", "4e", 0.3656, 0.0686, 0.1959], ["C", "4e", 0.0027, 0.679, 0.0284], ["C", "4e", 0.0051, 0.0337, 0.2102], ["C", "4e", 0.1345, 0.1418, 0.4172], ["C", "4e", 0.1377, 0.5754, 0.2494], ["C", "4e", 0.1397, 0.6483, 0.1147], ["C", "4e", 0.2807, 0.5484, 0.3565], ["C", "4e", 0.2917, 0.1809, 0.4961], ["O", "4e", 0.2629, 0.0135, 0.9781], ["O", "4e", 0.2936, 0.2389, 0.6227], ["O", "4e", 0.4042, 0.5907, 0.319], ["O", "4e", 0.4036, 0.6232, 0.7718], ["O", "4e", 0.4081, 0.1503, 0.4288]]}}, "measured": ["The calculation began from the structure of COD 7050654 (Zeng et al., New Journal of Chemistry, 2003, doi:10.1039/b306872b)."], "notes_on_the_results": {"notes": ["DFT reaches this structure both by itself and after a learned potential has taken the relaxation's first steps. No distortion of lower symmetry was looked for, except any that an order of spins or orbitals brings, so the crystal may be unstable against one.", "Its volume ends 10% smaller than in the measured structure from which it began.", "The band gap is indirect, from the zone-boundary point k = (0.5, 0, 0) to Γ. Both edges of the gap belong to the minority spin. The least direct gap within one spin lies at a point near k = (0.06, 0, −0.11). Here k is in the reciprocal axes of the conventional cell."]}, "run_times": {"relaxation_and_ground_state": ["The learned potential PET-OMat, first guess at the structure, which DFT may not use (76 atoms): 37 s on 4 vCPUs (AMD EPYC).", "r²SCAN+rVV10 single point, 24 runs: from 14 s (76 atoms, 36 k-points, light settings) to 66 s (76 atoms, 72 k-points, spin-polarised) on 16 vCPUs, summing to 16 min.", "r²SCAN+rVV10 relaxation, 4 runs (76 atoms, spin-polarised): from 24 s (16 k-points, 2 steps) to 2.9 min (24 k-points, 23 steps) on 16 vCPUs (AMD EPYC), summing to 5.2 min.", "r²SCAN+rVV10 single point with band energies, 2 runs (76 atoms, 72 k-points, spin-polarised): 72 s (bands at 32 k-points) and 2.2 min (bands at 92 k-points) on 16 vCPUs (AMD EPYC).", "Together these used 6.5 vCPU-hours."]}}